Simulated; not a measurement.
{"formula": "Ag3Cd2PuO6", "space_group": "C2/m", "property": "relaxed structure and formation energy", "method": {"name": "r²SCAN", "program": "dft", "known_error": "On compounds of Pa to Cm in our tests, with or without rVV10, it missed over 50 measured formation enthalpies by 0.07 to 0.08 eV per atom and 147 volumes by 2.2% on average."}, "notes": ["A learned potential took the relaxation's first steps, and DFT finished it. No distortion of lower symmetry was looked for, except any that an order of spins or orbitals brings, so the crystal may be unstable against one.", "The values with spin–orbit coupling rest on a further run, with no atom moved and the spins started along c. All the others leave it out. With Pa to Cm we haven't tested the coupling's effect on the formation energy against measurement, and it can differ much between functionals and between programs.", "The hull is built from a list of measured and predicted phases of these elements, in the same method. Most of those were relaxed by a learned potential and then loosely by DFT, which in a few left the potential's cell as it was.", "In our tests the cohesive energies of 22 transition metals missed by 0.4 eV per atom on average, and a compound carries its elements' errors in proportion.", "In our tests the cohesive energies of Th to Cm missed by up to 1 eV per atom.", "The density takes Pu's mass number as 244.", "A label such as Ag1 counts that element's sites, in the structure's order.", "Our list of phases has no other structure of this formula, so none was compared.", "A partly filled 5f shell has several states in r²SCAN, and a calculation can end in one that is up to 0.1 eV per atom above the lowest, with another gap and another ranking of the magnetic orders.", "The moments on plutonium are the spins alone, without the orbital moment, which opposes the spin and is usually as large or larger. The real moments on plutonium, and their order, may be quite different, or they may vanish.", "Plutonium has no stable isotope, so this crystal is radioactive.", "Its gap is called direct or indirect in the zone of the magnetic cell, which is twice as large as the crystal's primitive cell and folds its bands. r²SCAN puts the filled 5f levels of plutonium too high and the empty ones too low, so the real gap may be much wider than r²SCAN's, as it was by 1.5 to 2 eV in our tests of three dioxides.", "r²SCAN can choose the wrong magnetic order, or give one to a crystal that really has none."], "caution": "Some of these results are doubtful; see the notes after them.", "structure": {"cell": {"a": 5.87, "b": 10.188, "c": 6.663, "beta": 107.3}, "sites": [["Ag", "2a", 0, 0, 0], ["Ag", "4g", 0, 0.3452, 0], ["Cd", "4h", 0, 0.1667, 0.5], ["Pu", "2d", 0, 0.5, 0.5], ["O", "4i", 0.1266, 0, 0.3232], ["O", "8j", 0.0969, 0.3431, 0.3236]], "relaxed_in": "r²SCAN", "before_relaxation": {"source": "a calculated one from the Alexandria database", "space_group": "C2/m", "cell": {"a": 5.934, "b": 10.371, "c": 6.668, "beta": 105.65}, "sites": [["Ag", "2a", 0, 0, 0], ["Ag", "4g", 0, 0.3475, 0], ["Cd", "4h", 0, 0.1667, 0.5], ["Pu", "2d", 0, 0.5, 0.5], ["O", "4i", 0.1342, 0, 0.3234], ["O", "8j", 0.1021, 0.3443, 0.3246]]}}, "values": {"formation_energy_eV_per_atom": -1.357, "energy_above_hull_meV_per_atom": 20, "cohesive_energy_eV_per_atom": 3.94, "band_gap_eV": 0.77, "gap_is_direct": false, "least_direct_gap_eV": 0.81, "density_g_per_cm3": 7.76, "volume_Å3_per_atom": 15.85, "magnetic_order": "antiferromagnetic", "kind_of_order_is_decided_in_this_method": true, "net_moment_μB_per_formula_unit": 0.0, "formation_energy_with_spin_orbit_eV_per_atom": -1.384, "band_gap_with_spin_orbit_eV": 0.89, "dimensions_of_bonding": 3, "is_polar": false, "nearest_neighbours_Å": {"Ag–O": 2.06, "Pu–O": 2.16, "Cd–O": 2.31}, "neighbours": {"Ag1": "2 O at 2.06 Å (180° apart)", "Ag2": "2 O at 2.06 Å (179° apart) and 1 Ag at 3.15 Å", "Cd": "6 O at 2.31 Å [CdO₆ octahedron, angles 78 to 98°]", "Pu": "6 O at 2.16 Å [PuO₆ octahedron, angles 84 to 96°]", "O1": "1 Ag at 2.06 Å, 1 Pu at 2.16 Å and 2 Cd at 2.31 Å", "O2": "1 Ag at 2.06 Å, 1 Pu at 2.16 Å and 2 Cd at 2.31 Å"}, "shortest_distances_of_other_pairs_Å": {"Cd–Cd": 3.39, "Cd–Pu": 3.39, "Ag–Pu": 3.69, "Ag–Cd": 3.73}, "lowest_mixture_of_other_formulas": [{"formula": "CdO", "space_group": "Fm-3m", "share_of_atoms": 0.333, "formation_energy_eV_per_atom": -1.257, "structure_is_from": "the Materials Project"}, {"formula": "Ag2O", "space_group": "Pn-3m", "share_of_atoms": 0.25, "formation_energy_eV_per_atom": -0.148, "structure_is_from": "the Materials Project"}, {"formula": "PuO2", "space_group": "Fm-3m", "share_of_atoms": 0.25, "formation_energy_eV_per_atom": -3.581, "structure_is_from": "the Materials Project"}, {"formula": "AgO", "space_group": "P2_1/c", "share_of_atoms": 0.167, "formation_energy_eV_per_atom": -0.156, "structure_is_from": "the Materials Project"}], "energy_above_that_mixture_meV_per_atom": 20}, "notes_on_the_results": {"notes": ["Through its 6 O, Cd shares edges with 3 Cd and 3 Pu. Through its 6 O, Pu shares edges with 6 Cd. That count leaves out Ag.", "The formation energy is relative to fcc Ag, hcp Cd, distorted δ-Pu (not its usual form, antiferromagnetic in r²SCAN, unlike the real metal) and O₂ molecules.", "Its band edges weren't searched for again with spin–orbit coupling, so its gap with that may be too wide."]}, "run_times": {"relaxation_and_ground_state": ["The learned potential PET-OMat, first guess at the structure, which DFT may not use (12 atoms): 10 s on 4 vCPUs (Intel Xeon).", "r²SCAN single point, 6 runs (12 atoms): from 21 s (80 k-points, light settings) to 40 s (48 k-points, spin-polarised) on 4 vCPUs (Intel Xeon), summing to 3.0 min.", "r²SCAN single point, 13 runs (spin-polarised): from 17 s to 2.6 min (both of those: 24 atoms, 40 k-points, light settings) on 16 vCPUs, summing to 10 min.", "r²SCAN single point (24 atoms, 120 k-points, spin-polarised): 7.3 min on 32 vCPUs (Intel Xeon).", "r²SCAN relaxation (12 atoms, 100 k-points, spin-polarised, 7 steps): 1.7 min on 16 vCPUs (Intel Xeon).", "r²SCAN single point with band energies, 2 runs (24 atoms, 120 k-points, spin-polarised): 5.0 min (bands at 201 k-points) and 6.8 min (bands at 29 k-points) on 32 vCPUs.", "r²SCAN single point with band energies (24 atoms, 36 k-points, bands at 11 k-points, spin-polarised): 4.5 min on 16 vCPUs (Intel Xeon).", "r²SCAN+SOC single point with band energies (24 atoms, 36 k-points, bands at 11 k-points): 29 min on 16 vCPUs (Intel Xeon).", "Together these used 23 vCPU-hours."]}}